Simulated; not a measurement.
{"formula": "Ag2GaBS4", "space_group": "I-4", "property": "point defect", "of": {"defect": "Mg on Ga's site"}, "method": {"name": "HSE06 supercell at one k-point, with the atoms held where r²SCAN left them after a search in PBEsol, and corrected for its size", "program": "VASP 6.6.1, with our DFT code for the band gap and the permittivities, and pydefect 0.10.1 for the correction", "known_error": "Only two deep acceptors' levels were checked, which were 0.06 and 0.13 eV deeper than measured."}, "notes": ["Charges from +1 to −1 were calculated, in a supercell of 48 atoms whose images lie 10.1 Å apart. There, at one mean-value k-point, away from Γ, VASP relaxed seven defect structures with PBEsol, and then, with r²SCAN, the best at each charge that the defect held. A relaxation stops, often at its first step in the second functional, once it is predicted to gain under 4 meV more in the first or 8 meV in the second, and that gain is counted. One that runs out of steps may have up to 50 meV left. The size correction (after Kumagai and Oba) uses a static permittivity of 9.0 to 9.5 by axis.", "Only the nearest neighbours are listed, so longer bonds may be left out.", "The remaining notes are on the crystal's structure and ground state.", "r²SCAN puts Cu's and Ag's filled d levels too high, so such a compound's gap is typically 0.6 to 1.1 eV too narrow, and can close."], "caution": "Some of these results are doubtful; see the notes after them.", "values": {"host_band_gap_eV": 2.82, "stable_charges": [0, -1], "transition_levels": [{"charges": "0/-1", "above_valence_band_eV": null, "below_conduction_band_eV": null}]}, "structure": {"cell": {"a": 5.611, "c": 9.543}, "sites": [["Ag", "2a", 0, 0, 0], ["Ag", "2c", 0, 0.5, 0.25], ["Ga", "2b", 0, 0, 0.5], ["B", "2d", 0, 0.5, 0.75], ["S", "8g", 0.1853, 0.2802, 0.637]], "relaxed_in": "r²SCAN", "starting_structure": "a calculated one from the Alexandria database"}, "ground_state": {"method": "r²SCAN", "program": "our DFT code", "energy_above_hull_meV_per_atom": 20, "magnetic_order": "none"}, "notes_on_the_results": {"notes": ["VASP then ran HSE06 on two of the defect's structures and on the perfect cell, with the atoms held. Those are the states that were stable in r²SCAN or might become so, and the hybrid hasn't tested any other charge. The valence-band top is the perfect cell's highest level, moved by r²SCAN's step from its k-point to the true top, and the gap of 2.8 eV is HSE06's by our DFT code.", "A carrier is widely spread in the hybrid. In so small a cell its exchange with itself and the size correction then make its level too deep, so that isn't settled. In our tests such acceptors came out 0.15 to 0.35 eV deeper than measured.", "As the Fermi level rises through the gap, the defect's charge goes from 0 to −1. (0/−1) isn't settled, and came out 0.37 eV above the valence-band top and 2.45 eV below the conduction-band bottom. No positive state was found to be stable in the gap.", "Counting from the valence-band top, the study from r²SCAN's energies, in the same gap, has (0/−1) shallow, about 0.14 eV from the valence-band top by a hydrogen-like model.", "At a charge of −1, it has 4 S at 2.38 Å, where Ga had 4 S at 2.29 Å. At a charge of 0, with one unpaired electron, it has 4 S at 2.39 Å, where Ga had 4 S at 2.29 Å.", "At a charge of 0 a carrier has a wide orbital, which in so small a cell gains up to 0.15 eV too much by exchange with itself, so it may be bound that much less.", "HSE06 often makes so wide a gap too narrow, by a few tenths of an eV or, in the widest, by over 2 eV, so levels may lie further from one edge or both than is given, and one just inside the true gap may be missed."]}, "run_times": {"this_property": ["Our DFT code, r²SCAN single point (8 atoms, 4×4×4 k-mesh): 8 s on 4 vCPUs (AMD EPYC).", "Our DFT code, HSE06 single point with band energies (8 atoms, 4×4×4 k-mesh, bands at 1 k-point): 25 s on 16 vCPUs (AMD EPYC).", "Our DFT code, r²SCAN single point with band energies (8 atoms, 5×5×5 k-mesh, bands at 4 k-points): 7 s on 4 vCPUs (AMD EPYC).", "Our DFT code, r²SCAN DFPT Γ-point phonons, permittivity and Born charges with their ground state (8 atoms, 5×5×5 k-mesh, further k-points of its own for the field's response): 21 s on 16 vCPUs (AMD EPYC).", "pydefect, finite-size charge corrections, 7 runs: 2 to 3 s each on 4 vCPUs, summing to 15 s.", "Its runs, timed or not, include those on the perfect crystal, and the semilocal search for the defect's structures."]}}